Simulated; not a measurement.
{"formula": "GaAl7N8", "space_group": "Cm", "property": "a dopant's or impurity's charge states, levels and formation energy", "of": {"defect": "Au on Ga's site"}, "series": ["Guests on Ga's site in GaAl7N8 (Cm)", "Au on Ga's site in different crystals"], "results": {"r²SCAN": {"method": {"name": "r²SCAN supercell at one k-point, searched from several starting structures in PBEsol, corrected for its size, and set against HSE06's band edges, with the energies of the states that are stable or nearly so from a larger supercell of 128 atoms", "program": "VASP 6.6.1 for the supercells and the alignment of the band edges, and our DFT code for the host's permittivities, gap in HSE06 and competing phases, with our own scripts for the search, the relaxations and the size correction", "known_error": "As it's run here, against 33 measured levels of 4d and 5d metals on a site (21 in Si or Ge), this method was 0.18 eV off on average, or 14% of the gap (35% at worst), and mostly too high, where guessing mid-gap is 26% off. Any that it didn't find in the gap (5) count as at its edge. That passed our mark. The tests of the method as it's run here weren't blind: the calculation, and our rules for which values count, were refined after results on those cases had been seen, though nothing was fitted to them. Formation energies were checked only for 8 interstitial 3d metals in Si, and were 0.43 eV (16%) from measured ones on average, and mostly too low.", "formation_energies": "They are VASP's, all raised by 0.02 eV, which is our DFT code's difference from it on single points at a charge of −1, each with its own elements. That is because VASP's PAW files here are lighter."}, "values": {"host_band_gap_in_HSE06_eV": 5.23, "stable_charges": [2, 1, 0, -1, -2], "transition_levels": [{"charges": "+2/+1", "above_valence_band_eV": 0.22, "below_conduction_band_eV": 5.01}, {"charges": "+1/0", "above_valence_band_eV": 1.39, "below_conduction_band_eV": 3.84}, {"charges": "0/-1", "above_valence_band_eV": 2.24, "below_conduction_band_eV": 2.99}, {"charges": "-1/-2", "above_valence_band_eV": 2.83, "below_conduction_band_eV": 2.4}], "formation_energy_with_fermi_level_at_valence_band_top_eV": {"+2": 5.02, "+1": 5.24, "0": 6.63, "-1": 8.87, "-2": 11.7}, "formation_energy_with_fermi_level_in_mid_gap_eV": 6.26, "growth_for_these_energies": {"favours_the_defect": "most", "chemical_potentials_from_elements_at_0_K_eV": {"Au": -0.17, "Ga": -0.27}, "in_equilibrium_with": ["N₂ gas at 1000 K and 1 bar", "solid AuGa from the Materials Project", "solid GaN from the Materials Project"]}, "unpaired_electrons": {"+2": 2, "+1": 3, "0": 2, "-1": 1, "-2": 0}, "capture_of_a_carrier": {"charge_before": -2, "captures": "hole", "zero_phonon_line_eV": 2.83, "relaxation_energy_eV": 0.51, "mean_phonon_energy_meV": 72, "huang_rhys_factor": 7.1, "classical_barrier_to_nonradiative_capture_eV": 2.62, "emission_peak_if_radiative_eV": 2.32, "emission_width_at_300_K_eV": 0.48}}, "bader_charges": {"method": "Bader's partition of r²SCAN's density in our DFT code, on VASP's structures and spins, in units of e. They are usually much smaller than formal charges.", "by_the_cell's_charge": {"+2": {"guest": 0.8, "atom_that_it_replaces": 1.65, "nearest_neighbours": [{"element": "N", "count": 4, "mean_charge": -1.81, "in_the_perfect_crystal": -2.29}]}, "+1": {"guest": 0.66, "atom_that_it_replaces": 1.65, "nearest_neighbours": [{"element": "N", "count": 4, "mean_charge": -1.91, "in_the_perfect_crystal": -2.29}]}, "0": {"guest": 0.5, "atom_that_it_replaces": 1.65, "nearest_neighbours": [{"element": "N", "count": 4, "mean_charge": -2.04, "in_the_perfect_crystal": -2.29}]}, "−1": {"guest": 0.28, "atom_that_it_replaces": 1.65, "nearest_neighbours": [{"element": "N", "count": 4, "mean_charge": -2.16, "in_the_perfect_crystal": -2.29}]}, "−2": {"guest": 0.01, "atom_that_it_replaces": 1.65, "nearest_neighbours": [{"element": "N", "count": 4, "mean_charge": -2.27, "in_the_perfect_crystal": -2.29}]}}}, "second_code": {"method": "Our DFT code repeated the stable states in r²SCAN as single points on VASP's structures and spins, with its own PAW files and its own energies of the elements. It then searched each for a lower electronic state, with the spin free and the atoms held. The structures, the band edges, any change in a larger supercell and any hydrogen-like estimate are taken from the first calculation, so those aren't checked.", "levels_above_valence_band": {"(+2/+1)": {"VASP_eV": 0.22, "dft_eV": 0.23, "difference_as_percent_of_the_gap": 0.2}, "(+1/0)": {"VASP_eV": 1.39, "dft_eV": 1.39, "difference_as_percent_of_the_gap": 0.0}, "(0/−1)": {"VASP_eV": 2.24, "dft_eV": 2.23, "difference_as_percent_of_the_gap": -0.1}, "(−1/−2)": {"VASP_eV": 2.83, "dft_eV": 2.82, "difference_as_percent_of_the_gap": -0.2}}, "formation_energy_from_the_elements_in_mid_gap": {"VASP_eV": 6.33, "dft_eV": 6.35, "difference_as_percent": 0.4}, "search_by_charge": {"+2": "It found no state more than 0.05 eV lower.", "+1": "It found no state more than 0.05 eV lower.", "0": "It found no state more than 0.05 eV lower.", "−1": "It found no state more than 0.05 eV lower.", "−2": "It found no state more than 0.05 eV lower."}}, "g0w0": {"method": "Our DFT code ran G₀W₀ from r²SCAN, without spin–orbit coupling, on the host's own cell, with a k-mesh of 3×3×3, and on the defect's closed shells, with the supercell's 64 sites and one k-point. A closed shell's quasiparticle gives the level with the atoms held, and our own code corrects that for the cell's size, taking its charge as a point. VASP's energy of the relaxation that follows is added where an electron leaves, and subtracted where one arrives. A level that takes several electrons at once is the mean of its steps. These levels weren't converged in the cell's size or checked against measurements, and a d or f level can depend strongly on the functional from which G₀W₀ starts.", "host's_gap_eV": 5.96, "levels": {"(−1/−2)": {"r²SCAN's_level_as_percent_of_HSE06's_gap": 54, "G₀W₀'s_level_above_its_valence_band_eV": 2.98, "as_percent_of_its_gap": 50, "steps": [{"from_charge": -2, "to_charge": -1, "G₀W₀'s_level_with_the_atoms_held_eV": 2.52, "r²SCAN's_relaxation_energy_eV": 0.51, "change_in_a_larger_supercell_eV": -0.06}]}}}}, "HSE06": {"method": {"name": "HSE06 supercell at one k-point, with the atoms relaxed from where r²SCAN left them after a search in PBEsol, and also from where the other hybrid did, and corrected for its size, with r²SCAN's changes of energy in a larger supercell of 128 atoms", "program": "Our DFT code, after the semilocal runs in VASP 6.6.1, with our own scripts for the search, the relaxations and the size correction", "known_error": "As it's run here, against 33 measured levels of 4d and 5d metals on a site (21 in Si or Ge), this method was 0.12 eV off on average, or 10% of the gap (32% at worst), and mostly too high, where guessing mid-gap is 26% off. Any that it didn't find in the gap (6) count as at its edge. That passed our mark. The tests of the method as it's run here weren't blind: the calculation, and our rules for which values count, were refined after results on those cases had been seen, though nothing was fitted to them."}, "values": {"host_band_gap_eV": 5.23, "stable_charges": [1, 0, -1, -2], "transition_levels": [{"charges": "+1/0", "above_valence_band_eV": 1.16, "below_conduction_band_eV": 4.07}, {"charges": "0/-1", "above_valence_band_eV": 2.0, "below_conduction_band_eV": 3.23}, {"charges": "-1/-2", "above_valence_band_eV": 2.62, "below_conduction_band_eV": 2.61}], "capture_of_a_carrier": {"charge_before": -2, "captures": "hole", "zero_phonon_line_eV": 2.62, "relaxation_energy_eV": 0.53, "mean_phonon_energy_meV": 74, "huang_rhys_factor": 7.1, "classical_barrier_to_nonradiative_capture_eV": 2.05, "emission_peak_if_radiative_eV": 2.09, "emission_width_at_300_K_eV": 0.5}}}, "DD-RSH-CAM": {"method": {"name": "DD-RSH-CAM supercell at one k-point, with the atoms relaxed from where r²SCAN left them after a search in PBEsol, and corrected for its size, with r²SCAN's changes of energy in a larger supercell of 128 atoms", "program": "Our DFT code, after the semilocal runs in VASP 6.6.1, with our own scripts for the search, the relaxations and the size correction", "known_error": "As it's run here, against 31 measured levels of 4d and 5d metals on a site (21 in Si or Ge), this method was 0.17 eV off on average, or 13% of the gap (32% at worst), and mostly too high, where guessing mid-gap is 25% off. Any that it didn't find in the gap (6) count as at its edge. That passed our mark. It gave no value for 2 more. The tests of the method as it's run here weren't blind: the calculation, and our rules for which values count, were refined after results on those cases had been seen, though nothing was fitted to them."}, "values": {"host_band_gap_eV": 5.99, "stable_charges": [4, 1, 0, -1, -2], "further_charges_may_be_stable": true, "transition_levels": [{"charges": "+4/+1", "above_valence_band_eV": 0.28, "below_conduction_band_eV": 5.7}, {"charges": "+1/0", "above_valence_band_eV": 1.74, "below_conduction_band_eV": 4.24}, {"charges": "0/-1", "above_valence_band_eV": 2.56, "below_conduction_band_eV": 3.43}, {"charges": "-1/-2", "above_valence_band_eV": 3.13, "below_conduction_band_eV": 2.85}], "capture_of_a_carrier": {"charge_before": -2, "captures": "hole", "zero_phonon_line_eV": 3.13, "relaxation_energy_eV": 0.55, "mean_phonon_energy_meV": 78, "huang_rhys_factor": 7.0, "classical_barrier_to_nonradiative_capture_eV": 3.03, "emission_peak_if_radiative_eV": 2.58, "emission_width_at_300_K_eV": 0.51}}}}, "agreement": "The functionals r²SCAN, HSE06 and DD-RSH-CAM agree that this defect can turn positive (a donor level) or negative (an acceptor level), but not on its charges: in r²SCAN it is stable at a charge of +2, +1, 0, −1 and −2; in HSE06 at +1, 0, −1 and −2; in DD-RSH-CAM at +4, +1, 0, −1 and −2. A level counts here however deep it is, and needn't dope the crystal. Further charges may be stable in DD-RSH-CAM. Of the levels that can be compared, (+1/0) differs most: r²SCAN, HSE06 and DD-RSH-CAM put it 27%, 22% and 29% of the way up their gaps, and differ by 7% of the gap. These results aren't independent: the hybrids start from r²SCAN's structures and spins, or from each other's, and try no other charge, and r²SCAN takes HSE06's band edges.", "formation_energy_from_the_elements_in_mid_gap": {"about": "The guest comes from its element at 0 K, and any atom that it replaces returns to its own, so no compound limits their chemical potentials. The Fermi level is in the middle of HSE06's gap, and each method has its own lowest charge there. The elements have r²SCAN's structures and magnetic orders in each method, but for weak moments and moves worth under 0.05 eV, and any change that r²SCAN found in a larger supercell is added in each. Unless it's noted otherwise, the r²SCAN and rev-vdW-DF2 values are VASP's, shifted by our DFT code's difference from it on single points in r²SCAN. The HSE06 value comes from the same code and supercells as its levels, with no dispersion forces. The rev-vdW-DF2 value comes from single points in VASP on r²SCAN's structures and spins, at each charge within 0.5 eV of the lowest in r²SCAN. HSE06's and rev-vdW-DF2's formation energies haven't been checked against measurements.", "r²SCAN": {"program": "VASP, shifted towards our DFT code", "charge": -1, "energy_eV": 6.35}, "HSE06": {"program": "our DFT code", "charge": -1, "energy_eV": 6.38, "by_charge_with_fermi_level_at_valence_band_top_eV": {"+1": 5.83, "0": 6.99, "−1": 8.99, "−2": 11.61}}, "rev-vdW-DF2": {"program": "VASP, shifted towards our DFT code", "charge": -1, "energy_eV": 5.99}, "agreement": {"on_the_sign": "they agree", "spread_eV": 0.39, "spread_as_percent_of_the_mean_size": 6}}, "explaining_quantities": {"about": "These are for the first supercell, and the charges that came out stable, except those whose energy is only an estimate. Each functional relaxes from the last one's structure, and stops once it's predicted to gain under 8 meV more (16 in r²SCAN, after its first step), so distances may be a few hundredths of an Å off its own minimum, or still the last one's. One k-point can split bonds that should be equal, by as much as 6% for a soft centre in a narrow gap, and so a splitting of that size doesn't show a real distortion. A guest's move off its site may be false too. Orbitals are Kohn–Sham ones at the supercell's one k-point, which misses the band edges, and count from that functional's own valence-band top with no correction for the cell's charge, so they aren't transition levels. The nearest atoms needn't all be bonded.", "host_band_edges_on_r²SCAN's_structure_with_the_mean_potentials_aligned": {"r²SCAN": {"valence_band_top_eV": 0.0, "conduction_band_bottom_eV": 4.48}, "HSE06": {"valence_band_top_eV": -0.63, "conduction_band_bottom_eV": 4.59}}, "host_static_permittivity_in_r²SCAN_principal_values": [8.0, 8.0, 9.3], "r²SCAN": {"moments_and_shares": "within VASP's atomic spheres", "nearest_atoms_of_the_replaced_atom_Å": {"N": [1.94, 1.94, 1.94, 1.95]}, "by_charge": {"+2": {"nearest_atoms_Å": {"N": [2.07, 2.09, 2.09, 2.12]}, "guest_off_its_site_Å": 0.05, "largest_move_of_a_host_atom_Å": 0.18, "the_cell's_moment_μB": 2, "moment_on_the_guest_μB": 0.46, "highest_filled_orbital": {"eV": -0.12, "percent_on_the_guest": 25}, "lowest_empty_orbital": {"eV": 0.27, "percent_on_the_guest": 34}}, "+1": {"nearest_atoms_Å": {"N": [2.12, 2.12, 2.13, 2.13]}, "guest_off_its_site_Å": 0.01, "largest_move_of_a_host_atom_Å": 0.19, "the_cell's_moment_μB": 3, "moment_on_the_guest_μB": 0.75, "highest_filled_orbital": {"eV": 0.16, "percent_on_the_guest": 31}, "lowest_empty_orbital": {"eV": 1.01, "percent_on_the_guest": 40}}, "0": {"nearest_atoms_Å": {"N": [2.12, 2.17, 2.17, 2.19]}, "guest_off_its_site_Å": 0.13, "largest_move_of_a_host_atom_Å": 0.31, "the_cell's_moment_μB": 2, "moment_on_the_guest_μB": 0.56, "highest_filled_orbital": {"eV": 0.87, "percent_on_the_guest": 42}, "lowest_empty_orbital": {"eV": 1.43, "percent_on_the_guest": 41}}, "-1": {"nearest_atoms_Å": {"N": [2.18, 2.19, 2.21, 2.26]}, "guest_off_its_site_Å": 0.17, "largest_move_of_a_host_atom_Å": 0.4, "the_cell's_moment_μB": 1, "moment_on_the_guest_μB": 0.3, "highest_filled_orbital": {"eV": 1.26, "percent_on_the_guest": 45}, "lowest_empty_orbital": {"eV": 1.61, "percent_on_the_guest": 45}}, "-2": {"nearest_atoms_Å": {"N": [2.2, 2.24, 2.3, 2.33]}, "guest_off_its_site_Å": 0.25, "largest_move_of_a_host_atom_Å": 0.46, "the_cell's_moment_μB": 0, "highest_filled_orbital": {"eV": 1.57, "percent_on_the_guest": 45}, "lowest_empty_orbital": {"eV": 5.33, "percent_on_the_guest": 17}}}}, "HSE06": {"moments_and_shares": "Hirshfeld's and Voronoi's, in our DFT code", "nearest_atoms_of_the_replaced_atom_Å": {"N": [1.93, 1.93, 1.94, 1.95]}, "by_charge": {"+1": {"nearest_atoms_Å": {"N": [2.1, 2.1, 2.1, 2.11]}, "guest_off_its_site_Å": 0.01, "largest_move_of_a_host_atom_Å": 0.17, "the_cell's_moment_μB": 3, "moment_on_the_guest_μB": 0.85, "highest_filled_orbital": {"eV": 0.08, "percent_on_the_guest": 20}, "lowest_empty_orbital": {"eV": 1.8, "percent_on_the_guest": 29}}, "0": {"nearest_atoms_Å": {"N": [2.11, 2.15, 2.15, 2.17]}, "guest_off_its_site_Å": 0.12, "largest_move_of_a_host_atom_Å": 0.29, "the_cell's_moment_μB": 2, "moment_on_the_guest_μB": 0.64, "highest_filled_orbital": {"eV": 0.86, "percent_on_the_guest": 28}, "lowest_empty_orbital": {"eV": 2.24, "percent_on_the_guest": 31}}, "-1": {"nearest_atoms_Å": {"N": [2.16, 2.16, 2.18, 2.24]}, "guest_off_its_site_Å": 0.14, "largest_move_of_a_host_atom_Å": 0.37, "the_cell's_moment_μB": 1, "moment_on_the_guest_μB": 0.37, "highest_filled_orbital": {"eV": 1.25, "percent_on_the_guest": 30}, "lowest_empty_orbital": {"eV": 2.47, "percent_on_the_guest": 36}}, "-2": {"nearest_atoms_Å": {"N": [2.19, 2.21, 2.28, 2.3]}, "guest_off_its_site_Å": 0.21, "largest_move_of_a_host_atom_Å": 0.42, "the_cell's_moment_μB": 0, "highest_filled_orbital": {"eV": 1.58, "percent_on_the_guest": 32}, "lowest_empty_orbital": {"eV": 6.17, "percent_on_the_guest": 9}}}}, "DD-RSH-CAM": {"moments_and_shares": "Hirshfeld's and Voronoi's, in our DFT code", "nearest_atoms_of_the_replaced_atom_Å": {"N": [1.93, 1.93, 1.94, 1.95]}, "by_charge": {"+4": {"nearest_atoms_Å": {"N": [2.04, 2.09, 2.22], "Al": [2.64]}, "guest_off_its_site_Å": 0.65, "largest_move_of_a_host_atom_Å": 2.39, "the_cell's_moment_μB": 0, "highest_filled_orbital": {"eV": 0.17, "percent_on_the_guest": 21}, "lowest_empty_orbital": {"eV": 3.72, "percent_on_the_guest": 16}}, "+1": {"nearest_atoms_Å": {"N": [2.13, 2.13, 2.13, 2.13]}, "guest_off_its_site_Å": 0.01, "largest_move_of_a_host_atom_Å": 0.19, "the_cell's_moment_μB": 3, "moment_on_the_guest_μB": 0.76, "highest_filled_orbital": {"eV": -0.04, "percent_on_the_guest": 17}, "lowest_empty_orbital": {"eV": 2.88, "percent_on_the_guest": 26}}, "0": {"nearest_atoms_Å": {"N": [2.13, 2.16, 2.16, 2.18]}, "guest_off_its_site_Å": 0.11, "largest_move_of_a_host_atom_Å": 0.3, "the_cell's_moment_μB": 2, "moment_on_the_guest_μB": 0.59, "highest_filled_orbital": {"eV": 0.95, "percent_on_the_guest": 25}, "lowest_empty_orbital": {"eV": 3.27, "percent_on_the_guest": 29}}, "-1": {"nearest_atoms_Å": {"N": [2.16, 2.16, 2.2, 2.25]}, "guest_off_its_site_Å": 0.12, "largest_move_of_a_host_atom_Å": 0.37, "the_cell's_moment_μB": 1, "moment_on_the_guest_μB": 0.36, "highest_filled_orbital": {"eV": 1.33, "percent_on_the_guest": 27}, "lowest_empty_orbital": {"eV": 3.48, "percent_on_the_guest": 35}}, "-2": {"nearest_atoms_Å": {"N": [2.21, 2.22, 2.28, 2.3]}, "guest_off_its_site_Å": 0.19, "largest_move_of_a_host_atom_Å": 0.42, "the_cell's_moment_μB": 0, "highest_filled_orbital": {"eV": 1.59, "percent_on_the_guest": 29}, "lowest_empty_orbital": {"eV": 7.04, "percent_on_the_guest": 8}}}}}, "structure": {"host": {"relaxed_in": "r²SCAN", "relaxed_by": "our DFT code", "cell": {"a": 10.019, "b": 6.231, "c": 7.364, "beta": 132.87}, "sites": [["Ga", "2a", 0, 0, 0], ["Al", "2a", 0.0854, 0, 0.6667], ["Al", "2a", 0.5012, 0, 0.0005], ["Al", "2a", 0.5827, 0, 0.666], ["Al", "4b", 0.2511, 0.2502, 0.5008], ["Al", "4b", 0.3348, 0.2494, 0.1681], ["N", "2a", 0.3109, 0, 0.0007], ["N", "2a", 0.3929, 0, 0.6667], ["N", "2a", 0.8052, 0, 1], ["N", "2a", 0.8928, 0, 0.6602], ["N", "4b", 0.0613, 0.2506, 0.5008], ["N", "4b", 0.1471, 0.2548, 0.1709]], "starting_structure": "an ordered model of a disordered alloy, made by putting other elements into a structure from the Materials Project or the Crystallography Open Database and relaxing it with the learned potential PET-OMat"}, "defect_in_r²SCAN": {"supercell_vectors_Å": [[-5.009, -6.231, -5.396], [5.009, -6.231, 5.396], [-5.01, -6.231, 5.398]], "the_16_nearest_atoms_from_the_guest_by_charge_Å": {"+2": [["N", -2.07, 0.0, -0.01], ["N", 0.59, 1.75, 0.99], ["N", 0.59, -1.75, 0.99], ["N", 0.61, 0.0, -2.03], ["N", 3.0, 0.0, -0.01], ["Al", 2.52, 1.59, 0.91], ["Al", 2.52, -1.58, 0.91], ["Al", 2.53, 0.0, -1.85], ["Al", -2.57, -1.62, 0.92], ["Al", -2.57, 1.62, 0.92], ["Al", -0.07, 1.57, 2.76], ["Al", -0.07, -1.57, 2.76], ["Al", -2.58, 0.0, -1.89], ["Al", -0.07, 3.19, -0.05], ["Al", -0.07, -3.19, -0.05], ["Al", -0.06, -1.61, -2.76]], "+1": [["N", 0.69, 1.74, 1.01], ["N", 0.69, -1.74, 1.01], ["N", 0.7, 0.0, -2.01], ["N", -2.13, 0.0, 0.0], ["N", 3.11, 0.0, 0.01], ["Al", -2.53, -1.6, 0.93], ["Al", -2.53, 1.6, 0.93], ["Al", -2.54, 0.0, -1.85], ["Al", 2.58, 1.57, 0.92], ["Al", 2.58, -1.57, 0.92], ["Al", 0.0, -1.6, -2.73], ["Al", 0.0, 1.6, -2.73], ["Al", 0.01, 3.17, -0.02], ["Al", 0.01, -3.17, -0.02], ["Al", 2.6, 0.0, -1.82], ["Al", 0.0, 1.57, 2.76]], "0": [["N", 0.66, 0.0, -2.02], ["N", 0.62, 1.73, 1.17], ["N", 0.62, -1.73, 1.16], ["N", -2.18, 0.0, 0.12], ["Al", 2.51, 0.0, -1.73], ["N", 3.05, 0.0, 0.11], ["Al", -0.04, 1.58, -2.63], ["Al", -0.04, -1.58, -2.63], ["Al", -2.57, 0.0, -1.72], ["Al", 2.49, 1.56, 1.04], ["Al", 2.49, -1.56, 1.04], ["Al", -0.04, 3.13, 0.11], ["Al", -0.04, -3.13, 0.11], ["Al", -2.57, 1.58, 1.05], ["Al", -2.57, -1.59, 1.05], ["Al", -0.05, 1.57, 2.87]], "-1": [["N", -2.18, 0.02, -0.01], ["N", 0.9, -1.71, 1.04], ["N", 0.89, 1.73, 1.04], ["N", 0.91, 0.01, -2.07], ["Al", -2.38, -1.56, 0.92], ["Al", -2.38, 1.58, 0.92], ["Al", -2.39, 0.01, -1.83], ["Al", 0.18, -3.09, 0.0], ["Al", 0.18, 3.11, 0.0], ["Al", 0.18, -1.54, -2.71], ["Al", 0.18, 1.55, -2.71], ["Al", 0.18, -1.55, 2.72], ["Al", 0.18, 1.57, 2.72], ["Al", 2.74, -1.54, 0.91], ["Al", 2.73, 1.56, 0.91], ["Al", 2.73, 0.01, -1.81]], "-2": [["N", -2.19, 0.04, 0.11], ["N", 1.0, 0.03, -2.0], ["N", 0.95, -1.74, 1.15], ["N", 0.94, 1.8, 1.14], ["Al", -2.32, 0.03, -1.71], ["Al", -2.31, -1.54, 1.02], ["Al", -2.32, 1.61, 1.02], ["Al", 0.24, -1.51, -2.59], ["Al", 0.24, 1.57, -2.59], ["Al", 0.24, -3.05, 0.12], ["Al", 0.24, 3.12, 0.12], ["Al", 0.24, -1.54, 2.8], ["Al", 0.24, 1.6, 2.8], ["Al", 2.8, 0.03, -1.7], ["Al", 2.75, -1.52, 1.01], ["Al", 2.75, 1.58, 1.01]]}}}, "notes": {"on all the methods": ["Charges from +4 to −2 were calculated, in a supercell of 64 atoms whose images lie 9.6 Å apart. There, at one mean-value k-point, away from Γ, VASP relaxed 91 defect structures with PBEsol, and then, with r²SCAN, the best at each charge that the defect held. A relaxation stops, often at its first step in the second functional, once it is predicted to gain under 4 meV more in the first or 8 meV in the second (16 after its first step), and that gain is counted. One that runs out of steps may have up to 50 meV left. The size correction (after Kumagai and Oba) uses a static permittivity of 8.0 to 9.3 by axis. Of the structures in PBEsol, 48 began from random distortions, at charges of +3, +2, +1, 0, −1 and −2. Where PBEsol left other forms near the best there, the lowest few were relaxed in r²SCAN too. Last, three in PBEsol began from the best structure of a nearby charge. That stage found no clearly lower state that is counted. Since the first supercell's size can decide between close structures, one more of them, at a charge of −1, was relaxed in r²SCAN in a larger one too. No clearly lower state came of that.", "An electron that might trap itself beside it wasn't sought.", "Only the nearest neighbours are listed, so longer bonds may be left out.", "Every value leaves out spin–orbit coupling, which in r²SCAN hardly changes the host's gap. It is strong in the 5d shell of Au, so any level or spin that involves that shell is less sure.", "The host was relaxed with its symmetry kept. On a coarser k-mesh that both codes took, VASP's gap with the supercell's PAW files differs from our DFT code's in HSE06 by −0.008 eV (−0.2%), and in DD-RSH-CAM by −0.045 eV (−0.7%). The conduction-band bottom is set by our DFT code's gap, so depths below it from VASP's cells would change by as much against VASP's own.", "DD-RSH-CAM's share of exact exchange comes from the electronic permittivity in r²SCAN, and wasn't made self-consistent. Fitted to the screening in the random-phase approximation on r²SCAN's bands, its inverse range is 1.44 Å⁻¹.", "The search can still miss a lower structure. In 91 settled defects of a random sample, twelve further random starting structures at each charge that they held lowered the least energy at some Fermi level by over 0.1 eV in 11, in r²SCAN's first supercell. The median of those falls was 0.4 eV (17% of the gap), and the largest 1.9 eV. Counting unstable charges too, 27 of 424 states fell by over 0.1 eV. This record's values include no such further random structures.", "To scale any error here, 0.1 eV is 1.9% of this crystal's gap in HSE06. The tests and other runs of ours that the methods' notes cite mostly used earlier builds of the programs."], "on r²SCAN": ["Aligned by the mean electrostatic potential, HSE06's valence-band top lies 0.63 eV below r²SCAN's, and its conduction-band bottom 0.11 eV above r²SCAN's, whose gap is 4.48 eV with the supercell's settings. Unless it is said below, a deep level stays put while those edges move, so its depth changes by that edge's shift.", "With r²SCAN, VASP also relaxed the states that are stable or nearly so in a larger supercell, of 128 atoms whose images lie 11.8 Å apart, and corrected them likewise. That changed their energies by +0.03 eV at +2, +0.06 eV at +1, +0.13 eV at 0, +0.11 eV at −1 and +0.06 eV at −2. The results include those changes, while the structures and the relaxation that follows a capture are the first cell's. Any other charge takes the change of the nearest one that was repeated. Counting from the valence-band top, the first cell alone gave (+2/+1) at 0.19 eV; (+1/0) at 1.33 eV; (0/−1) at 2.25 eV; (−1/−2) at 2.89 eV. A still larger cell might move the formation energy by up to as much again, either way.", "At a charge of 0, with two unpaired electrons and 81% of the atoms' spin on one Au and three N, it has 4 N at 2.12 to 2.19 Å, where Ga had 4 N at 1.94 Å. At a charge of −1, with one unpaired electron and 83% of the atoms' spin on one Au and two N, it has 4 N at 2.18 to 2.26 Å, where Ga had 4 N at 1.94 Å. At a charge of +1, with three unpaired electrons and 73% of the atoms' spin on one Au and three N, it has 4 N at 2.13 Å, where Ga had 4 N at 1.94 Å. At a charge of +2, with two unpaired electrons and 81% of the atoms' spin on one Au and three N, it has 4 N at 2.07 to 2.12 Å, where Ga had 4 N at 1.94 Å. At a charge of −2, it has 4 N at 2.20 to 2.33 Å, where Ga had 4 N at 1.94 Å.", "These energies put the crystal 2 meV per atom above its competing phases of other formulas, which is within the functional's error, so it is taken as level with them, which narrows the chemical potentials' range or fixes them.", "At a charge of −2 the defect can capture a hole from the valence-band top, which frees 2.83 eV. The atoms then move, by 1.7 amu^½ Å in mass-weighted distance, and give 0.51 eV to phonons, so the emission peaks at 2.32 eV. Of that relaxation, 0.24 eV is the correction for the cell's size, mostly for the ions' polarisation beyond it. The motion and its forces are only those within the cell. By the forces that set off that motion, the phonons' mean energy is 72 meV, and so the Huang–Rhys factor is 7.1. That makes the band 0.45 eV wide at half its height in the cold, and 0.48 eV at 300 K. The two states' parabolas cross 2.6 eV up, which is the classical barrier to capture without light. Any error in HSE06's gap passes into these energies. Stiff modes rule the phonons' mean energy, so the Huang–Rhys factor is a lower bound. This isn't the light of a transition within Au's own d or f shells, which wasn't calculated. In our tests of an earlier version of this method in GaN, emission peaks were 0.15 to 0.9 eV too low, or 4 to 26% of its gap.", "Where Au has a partly filled d or f shell, its levels are less sure, since r²SCAN misplaces such a shell. That near the valence-band top, and at so high a charge, (+2/+1) may not lie in the gap at all, given the error of the correction for the cell's size.", "These numbers aren't settled, and are only for information. With the Fermi level at the valence-band top, the formation energy came out at 5.48 eV at a charge of +3.", "With the Fermi level at the valence-band top, the formation energy is 6.88 eV at a charge of +4. By these runs that charge is never stable, and in a larger cell the defect may not keep it.", "N₂ is taken as no richer than at 1000 K and 1 bar, and all else is at 0 K.", "The level (+2/+1) lies inside r²SCAN's own valence band, and would leave the gap if it moved with that edge to HSE06's. HSE06 often makes so wide a gap too narrow, by a few tenths of an eV or, in the widest, by over 2 eV, so levels may lie further from one edge or both than is given, and one just inside the true gap may be missed. The edges' error also passes into the formation energies of charged states, and of those with a shallow or localised carrier.", "The chemical potentials rest on energies at 0 K in r²SCAN, by our DFT code, of the elements, the host and any competing phases, each relaxed within its symmetry and searched for lower magnetic states in small cells. Those phases were picked from lists of known and predicted crystals by earlier calculations and learned potentials' estimates, so one may have been missed. Unmeasured cells that seem to be only the host with a little of the guest weren't counted."], "on HSE06": ["Our DFT code then relaxed the perfect cell and eight of the defect's structures in HSE06, on the same lattice. The perfect cell's atoms moved by up to 0.01 Å, which gained 0.01 eV, and the defect's structures were given the same moves beforehand. The valence-band top and the gap of 5.23 eV are HSE06's by our DFT code for the crystal's own cell, whose atoms were relaxed likewise, but on a k-mesh and with its symmetry kept. That hardly changed the gap.", "At each structure's end our DFT code searched for a lower electronic state, with the net spin free. The atoms were held in that search, so it can miss a state that is lower only once they have moved. For the states that count it found none more than 0.03 eV lower.", "At a charge of +4 the defect was also relaxed from the structure and spin that it has in DD-RSH-CAM, which gave the state that counts, whose gain on relaxing is from there.", "With r²SCAN, VASP also relaxed the states that are stable or nearly so in a larger supercell, of 128 atoms whose images lie 11.8 Å apart, and corrected them likewise. That changed their energies by +0.03 eV at +2, +0.06 eV at +1, +0.13 eV at 0, +0.11 eV at −1 and +0.06 eV at −2. HSE06 wasn't run in that cell, and its energies at those charges are given the same changes. Any other charge takes the change of the nearest one that was repeated.", "As the Fermi level rises through the gap, the defect's charge goes from +1 to 0, then −1, then −2. (+1/0) lies 1.16 eV above the valence-band top and 4.07 eV below the conduction-band bottom. (0/−1) lies 2.00 eV above the valence-band top and 3.23 eV below the conduction-band bottom. (−1/−2) lies 2.62 eV above the valence-band top and 2.61 eV below the conduction-band bottom.", "Counting from the valence-band top, the study from r²SCAN's energies, in the same gap, has (+2/+1) at 0.22 eV; (+1/0) at 1.39 eV; (0/−1) at 2.24 eV; (−1/−2) at 2.83 eV.", "At a charge of 0, with two unpaired electrons and 76% of the atoms' spin on one Au and three N, it has 4 N at 2.11 to 2.17 Å, where Ga had 4 N at 1.93 Å. At a charge of +1, with three unpaired electrons and 80% of the atoms' spin on one Au and four N, it has 4 N at 2.11 Å, where Ga had 4 N at 1.93 Å. At a charge of −1, with one unpaired electron and 76% of the atoms' spin on one Au and two N, it has 4 N at 2.16 to 2.24 Å, where Ga had 4 N at 1.93 Å. At a charge of −2, it has 4 N at 2.19 to 2.30 Å, where Ga had 4 N at 1.93 Å.", "The defect's own relaxation in HSE06 gained 0.05 eV at +4, 0.05 eV at +3, 0.03 eV at +2, 0.02 eV at +1, 0.02 eV at 0, 0.02 eV at −1 and 0.02 eV at −2.", "At a charge of −2 the defect can capture a hole from the valence-band top, which frees 2.62 eV. The atoms then move, by 1.8 amu^½ Å in mass-weighted distance, and give 0.53 eV to phonons, so the emission peaks at 2.09 eV. Of that relaxation, 0.24 eV is the correction for the cell's size, mostly for the ions' polarisation beyond it. The motion and its forces are only those within the cell. By the forces that set off that motion, the phonons' mean energy is 74 meV, and so the Huang–Rhys factor is 7.1. That makes the band 0.47 eV wide at half its height in the cold, and 0.50 eV at 300 K. The two states' parabolas cross 2.1 eV up, which is the classical barrier to capture without light. Any error in HSE06's gap passes into these energies. Stiff modes rule the phonons' mean energy, so the Huang–Rhys factor is a lower bound. This isn't the light of a transition within Au's own d or f shells, which wasn't calculated. This hybrid's light, as it's calculated here, wasn't checked against measurement.", "Where Au has a partly filled d or f shell, its levels are less sure, since its starting structures and spins come from semilocal functionals, and a hybrid too can misplace such a shell.", "HSE06 often makes so wide a gap too narrow, by a few tenths of an eV or, in the widest, by over 2 eV, so levels may lie further from one edge or both than is given, and one just inside the true gap may be missed.", "The search can miss holes that are trapped on separate anions, and the hybrid was given a further start for them only where its notes say so, on one choice of atoms. So a state with several holes may lie lower than any here, by some tenths of an eV or more, which would move or add levels on the valence band's side."], "on DD-RSH-CAM": ["Our DFT code then relaxed the perfect cell and seven of the defect's structures in DD-RSH-CAM, on the same lattice. The perfect cell's atoms moved by up to 0.01 Å, which gained 0.00 eV, and the defect's structures were given the same moves beforehand. The valence-band top and the gap of 5.99 eV are DD-RSH-CAM's by our DFT code for the crystal's own cell, whose atoms were relaxed likewise, but on a k-mesh and with its symmetry kept. That hardly changed the gap. DD-RSH-CAM's share of exact exchange falls from 100% at short range to 23% at long range, which is the inverse of the crystal's electronic permittivity, and is half way between at 0.3 Å.", "At each structure's end our DFT code searched for a lower electronic state, with the net spin free. The atoms were held in that search, so it can miss a state that is lower only once they have moved. For the states that count it found none more than 0.03 eV lower.", "With r²SCAN, VASP also relaxed the states that are stable or nearly so in a larger supercell, of 128 atoms whose images lie 11.8 Å apart, and corrected them likewise. That changed their energies by +0.03 eV at +2, +0.06 eV at +1, +0.13 eV at 0, +0.11 eV at −1 and +0.06 eV at −2. DD-RSH-CAM wasn't run in that cell, and its energies at those charges are given the same changes. Any other charge takes the change of the nearest one that was repeated.", "As the Fermi level rises through the gap, the defect's charge goes from +4 to +1, then 0, then −1, then −2. (+4/+1) lies 0.28 eV above the valence-band top and 5.70 eV below the conduction-band bottom. It takes more than one electron at once (negative U), and there the charge +3 lies 0.96 eV higher and +2 lies 0.04 eV higher. (+1/0) lies 1.74 eV above the valence-band top and 4.24 eV below the conduction-band bottom. (0/−1) lies 2.56 eV above the valence-band top and 3.43 eV below the conduction-band bottom. (−1/−2) lies 3.13 eV above the valence-band top and 2.85 eV below the conduction-band bottom.", "Counting from the valence-band top, the study from r²SCAN's energies, in HSE06's gap of 5.2 eV, has (+2/+1) at 0.22 eV; (+1/0) at 1.39 eV; (0/−1) at 2.24 eV; (−1/−2) at 2.83 eV. That puts (+2/+1) 5.01 eV, (+1/0) 3.84 eV, (0/−1) 2.99 eV and (−1/−2) 2.40 eV below HSE06's conduction-band bottom.", "At a charge of 0, with two unpaired electrons and 79% of the atoms' spin on one Au and three N, it has 4 N at 2.13 to 2.18 Å, where Ga had 4 N at 1.94 Å. At a charge of +1, with three unpaired electrons and 81% of the atoms' spin on one Au and four N, it has 4 N at 2.13 Å, where Ga had 4 N at 1.94 Å. At a charge of −1, with one unpaired electron and 80% of the atoms' spin on one Au and two N, it has 4 N at 2.16 to 2.25 Å, where Ga had 4 N at 1.94 Å. At a charge of −2, it has 4 N at 2.21 to 2.30 Å, where Ga had 4 N at 1.94 Å. At a charge of +4, it has 3 N at 2.04 to 2.22 Å, where Ga had 4 N at 1.94 Å (of which 1 N is now 2.78 Å away), and lies 0.7 Å off the site, and one N atom has moved 2.4 Å off its site, and two N have formed a bond of 1.11 Å.", "The defect's own relaxation in DD-RSH-CAM gained 0.55 eV at +4, 0.08 eV at +3, 0.04 eV at +2, 0.01 eV at +1, 0.02 eV at 0, 0.02 eV at −1 and 0.02 eV at −2.", "At a charge of −2 the defect can capture a hole from the valence-band top, which frees 3.13 eV. The atoms then move, by 1.8 amu^½ Å in mass-weighted distance, and give 0.55 eV to phonons, so the emission peaks at 2.58 eV. Of that relaxation, 0.25 eV is the correction for the cell's size, mostly for the ions' polarisation beyond it. The motion and its forces are only those within the cell. By the forces that set off that motion, the phonons' mean energy is 78 meV, and so the Huang–Rhys factor is 7.0. That makes the band 0.49 eV wide at half its height in the cold, and 0.51 eV at 300 K. The two states' parabolas cross 3.0 eV up, which is the classical barrier to capture without light. Any error in DD-RSH-CAM's gap passes into these energies. Stiff modes rule the phonons' mean energy, so the Huang–Rhys factor is a lower bound. This isn't the light of a transition within Au's own d or f shells, which wasn't calculated. This hybrid's light, as it's calculated here, wasn't checked against measurement.", "Where Au has a partly filled d or f shell, its levels are less sure, since its starting structures and spins come from semilocal functionals, and a hybrid too can misplace such a shell. That near the valence-band top, and at so high a charge, (+4/+1) may not lie in the gap at all, given the error of the correction for the cell's size.", "The search can miss holes that are trapped on separate anions, and the hybrid was given a further start for them only where its notes say so, on one choice of atoms. So a state with several holes may lie lower than any here, by some tenths of an eV or more, which would move or add levels on the valence band's side."]}, "run_times": ["HSE06 single point, with a search for lower states, in our DFT code, 2 runs (64 atoms): 99 to 250 s each on 8 vCPUs (AMD EPYC).", "HSE06 relaxation, with a search for lower states, in our DFT code, 9 runs (64 atoms): 53 to 1,798 s each on 8 vCPUs (AMD EPYC, Intel Xeon).", "HSE06 band edges of the host in our DFT code (16 atoms): 16 s on 16 vCPUs (AMD EPYC).", "HSE06 relaxation of the host's own cell in our DFT code (16 atoms): 155 s on 8 vCPUs (Intel Xeon).", "HSE06 band edges of the host in our DFT code (16 atoms): 84 s on 8 vCPUs (Intel Xeon).", "DD-RSH-CAM single point, with a search for lower states, in our DFT code, 2 runs (64 atoms): 124 to 1,608 s each on 8 vCPUs (AMD EPYC, Intel Xeon).", "DD-RSH-CAM relaxation, with a search for lower states, in our DFT code, 8 runs (64 atoms): 70 to 2,370 s each on 8 vCPUs (AMD EPYC, Intel Xeon).", "DD-RSH-CAM band edges of the host in our DFT code (16 atoms): 28 s on 16 vCPUs (AMD EPYC).", "DD-RSH-CAM relaxation of the host's own cell in our DFT code (16 atoms): 94 s on 8 vCPUs (AMD EPYC).", "DD-RSH-CAM band edges of the host in our DFT code (16 atoms): 79 s on 8 vCPUs (AMD EPYC).", "HSE06 single point of a reference in our DFT code, 2 runs (1 to 4 atoms): 36 to 38 s each on 8 vCPUs (AMD EPYC).", "r²SCAN single point, with a search for lower states, in our DFT code, 6 runs (64 atoms): 20 to 146 s each on 8 vCPUs (AMD EPYC, Intel Xeon).", "r²SCAN single point of a reference in our DFT code, 2 runs (1 to 4 atoms): 4 to 6 s each on 8 vCPUs (AMD EPYC, Intel Xeon).", "G₀W₀ of the host in our DFT code (16 atoms): 24 s on 16 vCPUs (AMD EPYC).", "G₀W₀ of a doped supercell in our DFT code (64 atoms): 104 s on 16 vCPUs (AMD EPYC)."]}